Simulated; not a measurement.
{"formula": "Zr2As2TeSe", "space_group": "Imm2", "property": "electric field gradients and quadrupole couplings", "method": {"name": "r²SCAN", "program": "dft", "known_error": "In our tests on 74 crystals, 83 quadrupole couplings of various elements lay typically 10% from the measured ones, and within 25% four times in five, though small ones can be far off."}, "notes": ["The gradients are for atoms at rest. Vzz is the tensor's principal value of largest size. A coupling is the size of eQVzz/h, for the isotope's tabulated quadrupole moment Q (Stone, IAEA, INDC(NDS)-0833, 2021). A site's number counts its element's sites in the structure's order.", "Spin–orbit coupling is left out, which can move the gradients at and beside Te. In our tests it moved some heavy elements' by next to nothing, and Bi's in Bi₂Se₃ by over half.", "At Zr1, Zr2, Te and Se, a coarser mesh of k-points may change the gradient by up to a quarter, or by 0.04 × 10²¹ V/m² where it is small."], "caution": "Some of these results are doubtful; see the notes after them.", "structure": {"cell": {"a": 3.702, "b": 5.348, "c": 13.264}, "sites": [["Zr", "2a", 0, 0, 0], ["Zr", "2a", 0, 0, 0.2498], ["As", "4d", 0, 0.2394, 0.6234], ["Te", "2b", 0, 0.5, 0.3314], ["Se", "2b", 0, 0.5, 0.9101]], "relaxed_in": "r²SCAN", "starting_structure": "a calculated one from the Open Quantum Materials Database"}, "values": {"sites": {"Zr1": {"Vzz_1e21_V_per_m2": 5.13, "asymmetry": 0.97, "isotope": "91Zr", "quadrupole_coupling_size_MHz": 21.8, "highest_NQR_line_MHz": 5.81}, "Zr2": {"Vzz_1e21_V_per_m2": 2.76, "asymmetry": 0.71, "isotope": "91Zr", "quadrupole_coupling_size_MHz": 11.7, "highest_NQR_line_MHz": 3.26}, "As": {"Vzz_1e21_V_per_m2": 22.6, "asymmetry": 0.28, "Vzz_axis": "along b (towards a neighbouring As)", "isotope": "75As", "quadrupole_coupling_size_MHz": 170, "highest_NQR_line_MHz": 86.2}, "Te": {"Vzz_1e21_V_per_m2": 14.7, "asymmetry": 0.25}, "Se": {"Vzz_1e21_V_per_m2": 1.06, "asymmetry": 0.59}}}, "ground_state": {"method": "r²SCAN", "program": "dft", "energy_above_hull_meV_per_atom": 38, "magnetic_order": "none"}, "notes_on_the_results": {"notes": ["By Löwdin's projections, As's p orbital along the axis of Vzz holds 0.97 electrons, and the two across it 1.32 each on average. These counts move charge from anions to cations, so they compare only between sites with like neighbours, and to about 0.03 electron. In our tests such counts followed large changes of a gradient, but not always those of about 10%.", "Where the asymmetry is near 1, Vzz's sign and axis say little.", "The remaining notes are on the crystal's structure and ground state.", "The ground state's bands, in r²SCAN, touch or overlap only slightly, and that functional can close a real gap."]}, "run_times": {"this_property": ["r²SCAN single point with electric field gradients, 2 runs (6 atoms): 13 s (1,600 k-points) and 32 s (3,072 k-points) on 16 vCPUs (AMD EPYC).", "r²SCAN single point (6 atoms, 800 k-points): 46 s on 4 vCPUs (AMD EPYC).", "Together these used 15 vCPU-minutes."]}}